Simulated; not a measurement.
{"guest": "O", "face": "Pd(100)", "about": "O on the face and between the atoms under it. That bears on whether it gathers at the face of a growing film of Pd, or is buried in it.", "coverage": "1 O atom in the cell, or 1.6 on each nm²", "method": "Plane-wave PAW DFT in VASP 6.6.1, with its usual datasets at 450 eV. rev-vdW-DF2 made the structures, from the proposals of the learned potential PET-MAD. RPBE, BEEF-vdW and r²SCAN+rVV10 are single points on those, with all lengths scaled to each one's own lattice. The face is an ideal one, in a small cell with no other defect, and energies are electronic unless they say otherwise. The slab is Pd48, 9.7 Å thick with its lowest 16 atoms held, in a cell of 0.61 nm² by 23.3 Å. Its k-mesh is 3×3 for structures and 5×5 for energies, which are extrapolated from a Gaussian smearing of 0.2 eV, and have a dipole correction. The slab's runs have no spin, and each state was tested for a magnet from one start in rev-vdW-DF2. Against rev-vdW-DF2's, lengths are +1.8% in RPBE, +1.8% in BEEF-vdW, -0.3% in r²SCAN+rVV10. A depth is measured from the surface that a ball of radius 4 Å traces as it rolls over the film's nuclei. An atom is on the face where that is negative, shallow down to 2.15 Å, and deep from there to 4.3 Å.", "search": "PET-MAD relaxed 68 starts of the atom, on the face and under it, and found 6 minima that leave the other atoms on their sites. DFT relaxed the lowest few of each zone, and also started in up to three shallow holes where PET-MAD has no minimum. A zone's state is the lowest that ended there. Any structure in which whole planes of the film had slid was set aside, even if lower, since these values are for the unfaulted film. PET-MAD then tried 6 bands between near minima, and 48 pushes of the atom. A top is the highest saddle that DFT converged on the lowest route that was found between two states, and was followed down on both sides. A route may begin at any site on the face whose depth is less than −0.8 Å, since moves along the face are taken to be easier. A lower state or route may exist, and a hop this near the face needn't have the bulk's barrier.", "known_errors": ["Our check against measurements, mostly quoted ones, had only lone atoms in pure metals, with no halogen and only two on a lattice site. It added the interstitials' zero-point energies. For the deepest H's energy against the enthalpy of solution in the bulk, in 14 cases (H), rev-vdW-DF2 was off by a mean 0.11 eV (24% of their mean size), and by 21% in the changes between them, which met our mark. The first figure is 42% in RPBE, 52% in BEEF-vdW and 23% in r²SCAN+rVV10. For the face's state against the deepest, beside the enthalpy of segregation, in 15 cases (C, S, Si and H), rev-vdW-DF2 was off by a mean 0.29 eV (23% of their mean size), and by 56% in the changes between them, which missed our mark. The first figure is 25% in RPBE, 25% in BEEF-vdW and 30% in r²SCAN+rVV10. Those on a lattice site were off by 0.70 eV (50%) and 0.75 eV (79%), against measurements that we had marked beforehand as weak.", "For the barriers against measured ones, most of which are of diffusion in the bulk and were set beside the inner hop's, in 15 cases (C, H, N and O), rev-vdW-DF2 was off by a mean 0.24 eV (18% of their mean size), and by 34% in the changes between them, which missed our mark. The first figure is 17% in RPBE, 19% in BEEF-vdW and 19% in r²SCAN+rVV10.", "In random samples, the differences between a case's states and tops moved by a mean 0.01 eV (1% of their mean size) and at most 0.10 eV, in 174 cases, with two more k-points each way in rev-vdW-DF2. Lone atoms' formation energies then moved by a mean 0.01 eV (1% of their mean size) and at most 0.14 eV, in 171 cases. The Bader charges' grid wasn't tested.", "Our DFT code, a second code with its own datasets, differed on the energies between states and tops by a mean 0.02 eV (1% of their mean size) and at most 0.14 eV, in 122 cases, and in r²SCAN+rVV10 by a mean 0.02 eV (1% of their mean size) and at most 0.15 eV, in 122 cases. It didn't repeat the formation energies.", "On lattice sites, a larger slab moved those differences in rev-vdW-DF2 by a mean 0.11 eV (13% of their mean size) and at most 0.53 eV, in 18 cases, and the formation energies by a mean 0.09 eV (5% of their mean size) and at most 0.59 eV, in 20 cases.", "Between the atoms, a larger slab moved those differences in rev-vdW-DF2 by a mean 0.08 eV (4% of their mean size) and at most 0.37 eV, in 9 cases, and the formation energies by a mean 0.05 eV (4% of their mean size) and at most 0.20 eV, in 9 cases.", "With three times the starts, on the same potential, 1 of 119 states and 1 of 15 tops were new or over 0.05 eV lower."], "states": {"on the face": {"formation_energy_eV": {"from": "H2O less H2, in the gas", "rev-vdW-DF2": 0.94, "RPBE": 1.43, "BEEF-vdW": 1.27, "r²SCAN+rVV10": 0.93, "range": "0.50 eV, 44% of their mean size", "signs": "agree"}, "in_rev-vdW-DF2": {"depth_Å": -1.39, "height_over_the_clean_face's_outermost_atoms_Å": 0.91, "nearest_neighbours_Å": {"Pd": [2.14, 2.14, 2.14, 2.14]}, "bader_charge_e": -0.72, "largest_move_of_a_film_atom_Å": 0.07, "strain_energy_of_the_film_without_its_guests_on_the_structures_mesh_eV": 0.06, "wavenumbers_cm-1": "229 233 318", "it_and_its_neighbours_Å": "O 0.00 0.00 0.91; Pd 1.95 0.00 0.03; Pd 0.00 -1.95 0.03; Pd -1.95 0.00 0.03; Pd 0.00 1.95 0.03"}}, "shallow": {"formation_energy_eV": {"from": "H2O less H2, in the gas", "rev-vdW-DF2": 2.22, "RPBE": 2.59, "BEEF-vdW": 2.31, "r²SCAN+rVV10": 2.2, "range": "0.39 eV, 17% of their mean size", "signs": "agree"}, "energy_over_that_on_the_face_eV": {"rev-vdW-DF2": 1.29, "RPBE": 1.16, "BEEF-vdW": 1.03, "r²SCAN+rVV10": 1.27, "range": "0.26 eV, 22% of their mean size", "signs": "agree"}, "in_rev-vdW-DF2": {"depth_Å": 0.3, "height_over_the_clean_face's_outermost_atoms_Å": -0.44, "nearest_neighbours_Å": {"Pd": [1.96, 1.96, 2.05, 2.05]}, "bader_charge_e": -0.71, "largest_move_of_a_film_atom_Å": 0.54, "strain_energy_of_the_film_without_its_guests_on_the_structures_mesh_eV": 1.02, "wavenumbers_cm-1": "343 392 561", "it_and_its_neighbours_Å": "O 0.00 0.00 -0.44; Pd 1.27 -1.27 0.34; Pd -1.29 1.25 0.34; Pd 1.02 1.02 -1.90; Pd -1.02 -1.02 -1.90"}}, "deep": {"formation_energy_eV": {"from": "H2O less H2, in the gas", "rev-vdW-DF2": 2.82, "RPBE": 3.11, "BEEF-vdW": 2.81, "r²SCAN+rVV10": 2.76, "range": "0.35 eV, 12% of their mean size", "signs": "agree"}, "energy_over_that_on_the_face_eV": {"rev-vdW-DF2": 1.88, "RPBE": 1.68, "BEEF-vdW": 1.53, "r²SCAN+rVV10": 1.83, "range": "0.35 eV, 20% of their mean size", "signs": "agree"}, "in_rev-vdW-DF2": {"depth_Å": 2.57, "height_over_the_clean_face's_outermost_atoms_Å": -2.8, "nearest_neighbours_Å": {"Pd": [1.96, 1.96, 1.96, 1.96]}, "bader_charge_e": -0.69, "largest_move_of_a_film_atom_Å": 0.36, "strain_energy_of_the_film_without_its_guests_on_the_structures_mesh_eV": 1.19, "wavenumbers_cm-1": "493 502 512", "it_and_its_neighbours_Å": "O 0.00 0.00 -2.80; Pd -1.11 1.11 -3.96; Pd 1.11 -1.11 -3.96; Pd 1.12 1.12 -1.64; Pd -1.12 -1.12 -1.64"}}}, "barriers": {"rates": "By transition-state theory for one atom, at kT/h over the highest in free energy of the top and the two states, with no tunnelling or count of equivalent paths. Only that atom vibrates, harmonically and as in rev-vdW-DF2, with modes under 50 cm⁻¹ raised to that. At a top it has the two modes across its own motion.", "°C": [200, 300, 400], "from the face to the shallow state": {"route": "PET-MAD's route has 1 saddle.", "inward": {"barrier_eV": {"rev-vdW-DF2": 1.35, "RPBE": 1.21, "BEEF-vdW": 1.11, "r²SCAN+rVV10": 1.34, "range": "0.24 eV, 19% of their mean size"}, "rev-vdW-DF2_zero_point_change_to_the_top_eV": 0.01, "rev-vdW-DF2_prefactor_at_300_°C_per_s": "2.9e+12", "log10_rate_constant_per_s": {"rev-vdW-DF2": [-2.0, 0.5, 2.3], "RPBE": [-0.4, 1.8, 3.4], "BEEF-vdW": [0.5, 2.6, 4.1], "r²SCAN+rVV10": [-1.9, 0.6, 2.4], "range": [2.5, 2.1, 1.8]}}, "outward": {"barrier_eV": {"rev-vdW-DF2": 0.07, "RPBE": 0.04, "BEEF-vdW": 0.08, "r²SCAN+rVV10": 0.07, "range": "0.04 eV, of values near zero"}, "rev-vdW-DF2_zero_point_change_to_the_top_eV": -0.02, "rev-vdW-DF2_prefactor_at_300_°C_per_s": "7.5e+12", "log10_rate_constant_per_s": {"rev-vdW-DF2": [12.4, 12.5, 12.6], "RPBE": [12.6, 12.7, 12.8], "BEEF-vdW": [12.2, 12.4, 12.5], "r²SCAN+rVV10": [12.4, 12.5, 12.6], "range": [0.4, 0.3, 0.3]}}, "top_in_rev-vdW-DF2": {"depth_Å": -0.11, "height_over_the_clean_face's_outermost_atoms_Å": -0.21, "nearest_neighbours_Å": {"Pd": [1.96, 1.98, 2.08, 2.3]}, "bader_charge_e": -0.74, "largest_move_of_a_film_atom_Å": 0.84, "strain_energy_of_the_film_without_its_guests_on_the_structures_mesh_eV": 1.15, "wavenumbers_cm-1": "350 543", "it_and_its_neighbours_Å": "O 0.00 0.00 -0.21; Pd 0.71 -1.74 0.37; Pd -1.47 1.26 0.23; Pd 0.67 1.02 -1.89; Pd -1.28 -0.98 -1.84"}, "minima_on_its_two_sides_in_rev-vdW-DF2": {"outer": {"is": "on the face", "depth_Å": -1.38, "eV_against_the_top_on_the_structures_mesh": -1.39}, "inner": {"is": "shallow", "depth_Å": 0.3, "eV_against_the_top_on_the_structures_mesh": -0.05}}}, "from the shallow state to the deep state": {"route": "PET-MAD's route has 3 saddles, of which DFT tried the highest 2.", "inward": {"no_single_barrier_or_rate": "In rev-vdW-DF2 on the structures' mesh, the route passes a minimum 1.34 eV under this state, at a depth of -1.4 Å, from which it has to climb 2.75 eV. That minimum would hold the atom, and the top's height wouldn't give the time that this way takes.", "top_over_this_state_eV": {"rev-vdW-DF2": 1.39, "RPBE": 1.25, "BEEF-vdW": 1.17, "r²SCAN+rVV10": 1.38, "range": "0.22 eV, 17% of their mean size"}}, "outward": {"no_single_barrier_or_rate": "In rev-vdW-DF2 on the structures' mesh, the route passes a minimum 1.96 eV under this state, at a depth of -1.4 Å, from which it has to climb 1.39 eV. That minimum would hold the atom, and the top's height wouldn't give the time that this way takes.", "top_over_this_state_eV": {"rev-vdW-DF2": 0.79, "RPBE": 0.73, "BEEF-vdW": 0.67, "r²SCAN+rVV10": 0.82, "range": "0.15 eV, 20% of their mean size"}}, "top_in_rev-vdW-DF2": {"depth_Å": 2.23, "height_over_the_clean_face's_outermost_atoms_Å": -2.36, "nearest_neighbours_Å": {"Pd": [1.94, 1.95, 2.0, 2.32]}, "bader_charge_e": -0.72, "largest_move_of_a_film_atom_Å": 0.57, "strain_energy_of_the_film_without_its_guests_on_the_structures_mesh_eV": 1.36, "wavenumbers_cm-1": "407 569", "it_and_its_neighbours_Å": "O 0.00 0.00 -2.36; Pd -0.29 -1.74 -1.54; Pd -0.35 0.76 -4.12; Pd 1.78 0.65 -1.71; Pd -2.18 0.60 -1.83"}, "minima_on_its_two_sides_in_rev-vdW-DF2": {"outer": {"is": "shallow", "depth_Å": 1.6, "eV_against_the_top_on_the_structures_mesh": -0.63}, "inner": {"is": "deep", "depth_Å": 2.57, "eV_against_the_top_on_the_structures_mesh": -0.79}}}}, "run_times": ["a search with the learned potential PET-MAD, 6 runs (48 to 49 atoms): 14 to 334 s each on 16 vCPUs (AMD EPYC, Intel Xeon).", "rev-vdW-DF2 single point on a slab in our DFT code, 6 runs (48 to 49 atoms): 67 to 102 s each on 16 vCPUs (Intel Xeon).", "r²SCAN+rVV10 single point on a slab in our DFT code, 6 runs (48 to 49 atoms): 170 to 351 s each on 16 vCPUs (Intel Xeon)."]}